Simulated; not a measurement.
{"formula": "Mn2CrTe4", "space_group": "Imma", "property": "electric field gradients and quadrupole couplings", "method": {"name": "r²SCAN+rVV10", "program": "dft", "known_error": "In our tests on 74 crystals, none a known magnet or with a U, 83 quadrupole couplings lay typically 10% from the measured ones, but small ones can be far off, and in four salts with nearly degenerate d orbitals Fe's Mössbauer splittings were mostly 1.6 to 3 times too large."}, "notes": ["The gradients are for atoms at rest. Vzz is the tensor's principal value of largest size. A coupling is the size of eQVzz/h, for the isotope's tabulated quadrupole moment Q (Stone, IAEA, INDC(NDS)-0833, 2021). A site's number counts its element's sites in the structure's order.", "Spin–orbit coupling is left out, which can move the gradients at and beside Te. In our tests it moved some heavy elements' by next to nothing, and Bi's in Bi₂Se₃ by over half.", "The gradients are those of the magnetic state, whose order, uneven filling of the orbitals or slight distortion can give a site a gradient or an asymmetry that the structure's symmetry forbids. Where it makes a site's atoms differ, the largest is given. An NQR line leaves out the hyperfine field of that order, which would split it.", "The remaining notes are on the crystal's structure and ground state.", "r²SCAN+rVV10 can give a metal moments that are too large, or that the real one lacks, and can choose the wrong order."], "caution": "Some of these results are doubtful; see the notes after them.", "values": {"sites": {"Mn1": {"Vzz_1e21_V_per_m2": -1.1, "asymmetry": 0.15, "Vzz_axis": "at 18° to its shortest bond (to Te)", "isotope": "55Mn", "quadrupole_coupling_size_MHz": 8.8, "highest_NQR_line_MHz": 2.63}, "Mn2": {"Vzz_1e21_V_per_m2": 0.65, "asymmetry": 0.26, "Vzz_axis": "at 79° to its shortest bond (to Te)", "isotope": "55Mn", "quadrupole_coupling_size_MHz": 5.2, "highest_NQR_line_MHz": 1.54}, "Cr": {"Vzz_1e21_V_per_m2": -0.91, "asymmetry": 0.36, "isotope": "53Cr", "quadrupole_coupling_size_MHz": 3.3, "highest_NQR_line_MHz": 1.69}, "Te1": {"Vzz_1e21_V_per_m2": 3.29, "asymmetry": 0.21}, "Te2": {"Vzz_1e21_V_per_m2": -6.15, "asymmetry": 0.11}}}, "structure": {"cell": {"a": 7.969, "b": 8.003, "c": 11.215}, "sites": [["Mn", "4a", 0, 0, 0], ["Mn", "4c", 0.25, 0.25, 0.25], ["Cr", "4b", 0, 0, 0.5], ["Te", "8h", 0, 0.0097, 0.2512], ["Te", "8i", 0.2451, 0.25, 0.5007]], "relaxed_in": "r²SCAN+rVV10", "starting_structure": "a calculated one from the Alexandria database"}, "ground_state": {"method": "r²SCAN+rVV10", "program": "dft", "energy_above_hull_meV_per_atom": 53, "magnetic_order": "ferromagnetic"}, "notes_on_the_results": {"notes": ["At Mn2, a coarser mesh of k-points changes the gradient by 7%.", "By Löwdin's projections, Mn1's d orbitals hold 5.40 electrons, and dxy + dx²−y² − (dxz + dyz)/2 − dz² is −0.02, with z along the axis of Vzz; Mn2's d orbitals hold 5.43 electrons, and dxy + dx²−y² − (dxz + dyz)/2 − dz² is 0.00, with z along the axis of Vzz. These counts move charge from anions to cations, so they compare only between sites with like neighbours, and to about 0.03 electron. A positive imbalance makes Vzz more positive, but uneven p orbitals, which aren't counted, often outweigh it.", "At Cr, Te1 and Te2, a coarser mesh of k-points may change the gradient by up to a quarter, or by 0.04 × 10²¹ V/m² where it is small.", "The remaining notes are on the crystal's structure and ground state.", "Another structure of this formula, one built by analogy in space group C2/m, lies 24 meV per atom below the crystal."]}, "run_times": {"this_property": ["r²SCAN+rVV10 single point with electric field gradients, 2 runs (14 atoms, spin-polarised): 2.0 min (288 k-points) and 3.2 min (8×8×8 k-mesh) on 16 vCPUs (Intel Xeon).", "r²SCAN+rVV10 single point (14 atoms, 288 k-points, spin-polarised): 47 s on 16 vCPUs (AMD EPYC).", "Together these used 97 vCPU-minutes."]}}